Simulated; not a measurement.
{"formula": "Sc(NH3)Br3", "space_group": "P-1", "property": "Bader charges", "method": {"name": "r²SCAN+rVV10, with Bader's analysis of the density", "program": "our DFT code", "known_error": "In our tests on over 100 crystals, our DFT code's and VASP's mean charges of an element differed by 0.01 e in the median, and by about 0.3 e at most, in perchlorates, where our DFT code's match a calculation with all the electrons."}, "notes": ["A Bader charge is not an oxidation state: in a salt it's usually smaller, and in an alloy it also counts how the atoms share the space.", "Our own script averages the atoms' charges, and gives any maximum of the density on a bond between two like atoms of a non-metal or metalloid to those atoms.", "The remaining notes are on the crystal's structure and ground state.", "The gap in r²SCAN+rVV10 is typically 20 to 30% too narrow, by our tests."], "structure": {"cell": {"a": 7.326, "b": 9.465, "c": 9.513, "alpha": 73.16, "beta": 77.44, "gamma": 79.06}, "sites": [["Sc", "2i", 0.0772, 0.1958, 0.4417], ["Sc", "2i", 0.4002, 0.3083, 0.0535], ["N", "2i", 0.2627, 0.2912, 0.5396], ["N", "2i", 0.3142, 0.794, 0.0412], ["H", "2i", 0.2057, 0.7702, 0.0044], ["H", "2i", 0.2331, 0.2671, 0.6535], ["H", "2i", 0.2498, 0.405, 0.5028], ["H", "2i", 0.2863, 0.7586, 0.1551], ["H", "2i", 0.3012, 0.9078, 0.0158], ["H", "2i", 0.4026, 0.254, 0.5135], ["Br", "2i", 0.0853, 0.4276, 0.2049], ["Br", "2i", 0.0973, 0.9586, 0.6728], ["Br", "2i", 0.2295, 0.6797, 0.4334], ["Br", "2i", 0.2245, 0.1845, 0.928], ["Br", "2i", 0.4051, 0.0799, 0.2937], ["Br", "2i", 0.4108, 0.5487, 0.8262]], "relaxed_in": "r²SCAN+rVV10", "starting_structure": "a measured one from the Crystallography Open Database"}, "values": {"mean_charges_e": {"Sc": 1.96, "N": -1.25, "H": 0.43, "Br": -0.67}, "mean_basin_volumes_Å3": {"Sc": 10.1, "N": 16.9, "H": 3.9, "Br": 38.0}}, "ground_state": {"method": "r²SCAN+rVV10", "program": "our DFT code", "energy_above_hull_meV_per_atom": 0, "magnetic_order": "none"}, "run_times": {"this_property": ["Our DFT code, r²SCAN+rVV10 single point with Bader charges (32 atoms, 64 k-points): 29 s on 16 vCPUs (AMD EPYC)."]}}